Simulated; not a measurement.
{"formula": "CaMg8", "space_group": "I4/mmm", "property": "Bader charges", "method": {"name": "r²SCAN, with Bader's analysis of the density", "program": "our DFT code", "known_error": "In our tests on over 100 crystals, our DFT code's and VASP's mean charges of an element differed by 0.01 e in the median, and by about 0.3 e at most, in perchlorates, where our DFT code's match a calculation with all the electrons."}, "notes": ["Sites are numbered by element in the order of the structure's list, and are given only where an element's atoms differ by 0.05 e or more.", "A Bader charge is not an oxidation state: in a salt it's usually smaller, and in an alloy it also counts how the atoms share the space.", "Our own script averages the atoms' charges, and gives any maximum of the density on a bond between two like atoms of a non-metal or metalloid to those atoms.", "Electrons between the atoms, as in an electride, count as an atom's unless the density has a maximum there."], "values": {"mean_charges_e": {"Ca": 1.17, "Mg": -0.15}, "charges_of_unlike_sites_e": {"Mg1": -0.11, "Mg2": -0.18}, "mean_basin_volumes_Å3": {"Ca": 16.6, "Mg": 25.4}}, "structure": {"cell": {"a": 9.697, "c": 4.676}, "sites": [["Ca", "2a", 0, 0, 0], ["Mg", "8h", 0.3257, 0.3257, 0], ["Mg", "8i", 0.3409, 0, 0]], "relaxed_in": "r²SCAN", "starting_structure": "a calculated one from the Alexandria database"}, "ground_state": {"method": "r²SCAN", "program": "our DFT code", "energy_above_hull_meV_per_atom": 41, "magnetic_order": "none"}, "run_times": {"this_property": ["Our DFT code, r²SCAN single point with Bader charges (9 atoms, 375 k-points): 16 s on 4 vCPUs (AMD EPYC)."]}}